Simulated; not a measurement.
{"formula": "NiO", "space_group": "Fm-3m", "property": "sound speeds, the Debye temperature, and rough estimates of the thermal conductivity", "method": {"name": "Christoffel's equation for sound, starting from the crystal as relaxed in optB88-vdW", "program": "VASP 6.6.1", "run_in": "optB88-vdW", "by_quantity": ["Debye temperature, longitudinal speed of sound, transverse speed of sound: optB88-vdW, from the elastic constants"], "in_general": "The elastic constants, from strained cells in the ground state's own method, give the speeds and the Debye temperature. Cahill's model gives the conductivity of a glass, and Slack's formula a rough one for the crystal, with no scattering calculated and the anharmonicity guessed from Poisson's ratio. In our test on 51 measured crystals, with r²SCAN's elastic constants, Slack's was typically off by a factor of 2.6, either way. The ground state's own program gives the stresses. Our own scripts fit the elastic constants to them, and apply the published formulas."}, "structure": {"cell": {"a": 4.183}, "sites": [["Ni", "4a", 0, 0, 0], ["O", "4b", 0.5, 0.5, 0.5]], "relaxed_in": "optB88-vdW", "starting_structure": "a measured one from the Crystallography Open Database"}, "values": {"longitudinal_sound_speed_of_a_polycrystal_in_km/s": 6.73, "shear_sound_speed_of_a_polycrystal_in_km/s": 3.43, "Debye_mean_of_the_sound_speeds_in_km/s": 3.81, "highest_sound_speed_in_any_direction_in_km/s": 7.26, "lowest_sound_speed_in_any_direction_in_km/s": 3.0, "acoustic_impedance_of_a_polycrystal_in_MRayl": 45.6, "Debye_temperature_from_the_elastic_constants_in_K": 542, "least_lattice_thermal_conductivity_at_300_K_by_Cahill's_model_in_W/(m_K)": 1.37, "lattice_thermal_conductivity_at_300_K_by_Slack's_formula_in_W/(m_K)": 21.2}, "notes_on_the_results": {"notes": ["Sound, from the elastic constants by VASP's optB88-vdW: in a polycrystal 6.73 km/s lengthwise and 3.43 in shear, from a bulk modulus of 201 GPa, a shear modulus of 79.6 GPa and a density of 6.78 g/cm³. Its acoustic impedance is 45.6 MRayl.", "The three waves' speeds in km/s are 7.26, 3.00 and 3.00 along a. Over all directions they range from 3.00 to 7.26.", "Debye temperature: 542 K, from a mean speed of 3.81 km/s, which is over the single crystal's directions and weights the slowest waves most.", "Cahill's model gives 1.37 W/(m K) at 300 K for the conductivity that its lattice would have as a glass, which is roughly the least that it could have.", "Slack's formula gives 21 W/(m K) at 300 K, for 2 atoms in the primitive cell and a Grüneisen parameter of 1.94, which is only guessed from Poisson's ratio, 0.32. No scattering of phonons was calculated."]}, "run_times": {"this_calculation": ["The learned potential PET-OMat, finite-difference Hessian to precondition DFT's relaxation, 5 runs (4 atoms): 1 to 2 s each on 4 vCPUs (AMD EPYC), summing to 6 s.", "VASP, optB88-vdW relaxation in a fixed cell for the elastic constants, 5 runs (4 atoms, 500 k-points, spin-polarised, 1 step): 40 to 83 s each on 16 vCPUs, summing to 5.0 min.", "Together these used 80 vCPU-minutes."]}}